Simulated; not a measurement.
{"step": "Ir(C2H4)2* → Ir(C2H4)* + C2H4*", "face": "Ir(100)", "about": "Part of a network of reactions for the thermal atomic layer deposition of Ir on itself. The slab was cut from the crystal at rev-vdW-DF2's lattice (a = 3.859 Å), and is 7.7 Å thick, with its lowest 60% of atoms held. In rev-vdW-DF2 its surface energy is 22% above that of the lowest face that was tried, (111). In rev-vdW-DF2's tests of this slab with Cl, CO and an adatom, a finer k-mesh than the energies' moved an energy of adsorption by up to 0.009 eV (0.5%), a wider cell (where the site was the same) by 0.02 eV (0.9%), and more held layers by 0.06 eV (3.3%), where the percentages are of those energies' mean size. This face is as it was cut. A real clean Ir(100) takes on a denser, nearly hexagonal top layer, which many adsorbates undo, and which wasn't calculated.", "method": "Plane-wave PAW DFT in our DFT code. rev-vdW-DF2 made the structures and vibrations, from starts that learned potentials proposed, and r²SCAN+rVV10, optB88-vdW and RPBE are single points on those structures. optB88-vdW is close kin to rev-vdW-DF2, so their agreement shows little, and RPBE has no dispersion, so it binds large fragments too weakly. A star marks what is adsorbed. Each fragment is alone in its cell on a clean face, where a film that grows is crowded and rough. Energies are electronic, with no zero-point energy unless they say so. The slab is Ir80, with its lowest 48 atoms held, in a cell of 1.19 nm² by 25 Å, with a dipole correction. Its k-mesh is 2×2 shifted for structures and 3×3 shifted for energies, which are extrapolated from a Gaussian smearing of 0.2 eV. Each energy had a search for lower electronic states. rev-vdW-DF2's also tested for a magnet, and the other methods have spin only where it found one. Wavenumbers are with the slab held still, so by the reduced mass the stretch of a bond to one of its atoms is too low, by up to about half where that atom is much the lighter. Reactants and products are each at their lowest found, and apart, from runs that aren't among those timed here. Atoms count as bonded within 1.22 times the sum of their covalent radii plus 0.1 Å, and hollows of different stacking aren't told apart.", "search": "The learned potential PET-MAD began 32 scans, and refined the lowest, which it also tried at 24 other places. Another learned potential climbed from 32 copies of the lowest tops. DFT tried 3 of the lowest paths, and a lower one may exist. Moves between sites and conformers are taken to be faster than the step. One calculator jumped between all these structures, which is the likely cause of any warning on its trajectory's energy.", "known_errors": ["Against 15 barriers of small molecules on Ru, Rh, Ir and NiAl, derived from measurements (three are those of functionals that match molecular beams, one of them RPBE), the mean absolute error was 0.41 eV (46% of the mean size) in rev-vdW-DF2, 0.50 (55%) in r²SCAN+rVV10, 0.35 (39%) in optB88-vdW and 0.16 (18%) in RPBE. On average rev-vdW-DF2 put the 7 from the gas 0.56 eV (77%) too low, the 5 splittings on the surface 0.29 eV (31%) too low and the 3 recombinations 0.28 eV (22%) too high. In rev-vdW-DF2, 29 differences between them of over 0.2 eV (0.87 on average) were 58% off, and 86% had the right sign. So rev-vdW-DF2 missed our pass mark (0.2 eV and 25%, with differences under 50% off and 85% right in sign). RPBE met it. Trends between faces are barely tested. No measured case had a halogen, a precursor or a large ligand, or was on Mo or a silicide.", "In all 26 whole reactions that were checked against tabulated enthalpies (of metal halides, carbonyls and RuO₄), all four methods put the way from the gaseous precursor to the film too far uphill, by a mean 1.6 to 1.9 eV a molecule (47% to 57% of the mean size). Their spread doesn't show this error, and how it's shared among the steps is unknown.", "A random 162 steps were searched again on PET-MAD alone, about three times as hard and from another seed. In rev-vdW-DF2 its top was over 0.1 eV lower (about 14% of a typical barrier) in 24, and that much higher in 11. Only 10 of the lower ones were converged saddles that lead to the products, and those were at most 0.5 eV lower.", "As a test of the program alone, VASP made r²SCAN+rVV10 single points on the same structures for 1099 steps of smaller fragments without spin. Its barriers differed from our DFT code's by a mean 0.004 eV (0.6% of their mean size), and by at most 0.03."], "outcome": "The top is a saddle that was converged on DFT's forces, with a negative curvature along its mode. DFT relaxations from its two sides gave the structures before and after it. Those could stop at 0.05 eV/Å, so either may be a shelf and no true minimum. The Ir–C distance is already 2.58 Å in the minimum before this saddle, as such a bond is stretched in the reactant too.", "top_above_the_reactants_eV": {"rev-vdW-DF2": 0.19, "r²SCAN+rVV10": 0.2, "optB88-vdW": 0.18, "RPBE": 0.2, "range": "0.02 eV, 10% of their mean size (0.02 eV without RPBE)"}, "reaction_energy_eV": {"rev-vdW-DF2": -0.24, "r²SCAN+rVV10": -0.2, "optB88-vdW": -0.28, "RPBE": -0.37, "range": "0.17 eV, 62% of their mean size (0.08 eV without RPBE)", "signs": "agree"}, "rates": {"about": "By transition-state theory, at kT/h over the highest in free energy of the top and the two sides, with no tunnelling, diffusion or count of equivalent paths. Where two fragments meet, a constant is per site, and is to be multiplied by both coverages. The adsorbate's atoms vibrate harmonically on a rigid slab, with imaginary modes and those under 50 cm⁻¹ raised to that, which understates the entropy of what is loosely bound.", "°C": [200, 300, 400], "forward": {"rev-vdW-DF2_zero_point_change_to_the_top_eV": -0.02, "rev-vdW-DF2_prefactor_over_the_top_at_300_°C_per_s": "3.3e+12", "log10_rate_constant_per_s": {"rev-vdW-DF2": [10.7, 11.0, 11.3], "r²SCAN+rVV10": [10.6, 10.9, 11.2], "optB88-vdW": [10.9, 11.2, 11.4], "RPBE": [10.6, 11.0, 11.2], "range": [0.3, 0.3, 0.2], "range_without_RPBE": [0.3, 0.3, 0.2]}}, "backward": {"rev-vdW-DF2_zero_point_change_to_the_top_eV": -0.04, "rev-vdW-DF2_prefactor_over_the_top_at_300_°C_per_s": "1.5e+12", "log10_rate_constant_per_s": {"rev-vdW-DF2": [8.1, 8.8, 9.3], "r²SCAN+rVV10": [8.3, 9.0, 9.5], "optB88-vdW": [7.7, 8.5, 9.1], "RPBE": [6.6, 7.5, 8.2], "range": [1.7, 1.5, 1.3], "range_without_RPBE": [0.6, 0.5, 0.4]}}}, "in_rev-vdW-DF2": {"apart": {"Ir(C2H4)2*": "Ir to 4 Ir; C to 1 Ir (×2)", "Ir(C2H4)*": "Ir to 4 Ir", "C2H4*": "C to 1 Ir (×2)"}, "along_the_path": {"before": {"eV_against_the_top_on_the_structures_mesh": -0.2, "parting_Ir1–C8_Å": 2.58, "bonded": "Ir to 4 Ir; C to 1 Ir (×2)"}, "top": {"eV_against_the_top_on_the_structures_mesh": 0.0, "parting_Ir1–C8_Å": 2.99, "bonded": "Ir to 4 Ir; C to 1 Ir (×2)"}, "after": {"eV_against_the_top_on_the_structures_mesh": -0.02, "parting_Ir1–C8_Å": 3.13, "bonded": "Ir to 4 Ir; C to 1 Ir; C to 2 Ir; H to 1 Ir"}}, "at_the_top": {"bonds_to_the_slab_Å": {"Ir1–Ir(s)": [2.53, 2.58, 2.62, 2.63], "C8–Ir(s)": [2.17], "C11–Ir(s)": [2.11]}, "own_bonds_Å": {"Ir1–C2": 2.17, "Ir1–C5": 2.1, "C2–C5": 1.42, "C8–C11": 1.5}, "bader_charge_e": -0.08, "bader_charges_e": {"Ir1": 0.14, "C2": -0.1, "C5": -0.14, "C8": -0.11, "C11": -0.15}, "work_function_eV": {"clean": 5.81, "with_it": 4.77}, "d_band_centre_of_the_bonded_atoms_when_clean_eV": -2.02, "largest_move_of_a_slab_atom_Å": 0.2, "wavenumbers_cm-1": "93i 59 78 93 125 130 135 157 200 393 419 468 480 602 648 684 776 847 927 930 946 976 1020 1061 1148 1175 1178 1320 1363 1399 1458 2510 2887 2968 2978 2989 3027 3066 3111", "structure_Å": "Ir1 0.00 0.00 1.75; C2 -1.61 0.44 3.14; H3 -2.37 -0.34 3.08; H4 -1.99 1.46 3.01; C5 -0.38 0.21 3.81; H6 0.19 1.06 4.21; H7 -0.20 -0.75 4.31; C8 2.26 -1.92 2.13; H9 2.18 -1.00 2.74; H10 1.64 -2.72 2.56; C11 3.70 -2.28 1.93; H12 3.85 -3.40 1.99; H13 4.43 -1.82 2.61; Ir(s) -1.40 1.31 0.03; Ir(s) -1.36 -1.47 0.05; Ir(s) 1.39 1.29 0.07; Ir(s) 1.42 -1.53 0.17; Ir(s) 4.11 -1.46 0.02"}}, "doubts": ["Some of these results are doubtful; see the notes after them."], "notes_on_the_results": {"doubts": ["Ir(C2H4)2* is 0.21 eV higher in rev-vdW-DF2 in the lowest pose found with no bond past the usual limit."]}, "run_times": ["a search for a fragment's poses with the learned potential PET-MAD (93 atoms): 1,009 s on 16 vCPUs (AMD EPYC).", "a search for a step's saddles with the learned potential PET-MAD (93 atoms): 2,565 s on 16 vCPUs (AMD EPYC).", "rev-vdW-DF2 search for a saddle and its ends in our DFT code, with the learned potential PET-MAD choosing the steps, 3 runs (93 atoms): 522 to 3,422 s each on 16 vCPUs (AMD EPYC, Intel Xeon).", "rev-vdW-DF2 relaxation of a slab in our DFT code (80 atoms): 58 s on 16 vCPUs (Intel Xeon).", "rev-vdW-DF2 single point on a slab in our DFT code, with a search for lower electronic states, 3 runs (80 to 93 atoms): 29 to 641 s each on 16 vCPUs (AMD EPYC).", "r²SCAN+rVV10 single point on a slab in our DFT code, with a search for lower electronic states, 2 runs (80 to 93 atoms): 193 to 370 s each on 16 vCPUs (AMD EPYC, Intel Xeon).", "optB88-vdW single point on a slab in our DFT code, with a search for lower electronic states, 2 runs (80 to 93 atoms): 49 to 96 s each on 16 vCPUs (AMD EPYC, Intel Xeon).", "RPBE single point on a slab in our DFT code, with a search for lower electronic states, 2 runs (80 to 93 atoms): 56 s each on 16 vCPUs (AMD EPYC).", "searches for saddles and their ends with a learned potential, and not DFT (93 atoms): 34 s on one shared H100.", "rev-vdW-DF2 force constants of an adsorbate by finite differences in our DFT code, 3 runs (93 atoms): 651 to 1,108 s each on 16 vCPUs (AMD EPYC, Intel Xeon)."]}